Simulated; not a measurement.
{"formula": "NaLiCd2Cl6", "space_group": "R3", "property": "orbital make-up of the electronic states", "method": {"name": "r²SCAN, with Löwdin's projections of the states", "program": "our DFT code", "known_error": "In our tests on 61 crystals, our DFT code and VASP agreed within 0.05 eV on a centre and 1 point on a share nine times in ten, but another choice of orbitals often changes a share by 10 to 60% of itself, and typically moves a centre by 0.1 eV, or by 0.3 for an early metal's d and 0.7 for a metal's p."}, "notes": ["Our DFT code projects the states on free atoms' orbitals, made orthogonal by Löwdin's method, and our own script averages over energy, so counts and shares are approximate.", "A shell's centre is the mean energy of the middle 80% of its filled states, over all its element's atoms, and its marks are the means around their 10% and 90% points. Its count includes its share of the bonds, so a formally empty shell has one too.", "In our tests against measurement (in arXiv:1505.05245 and arXiv:2007.11150), r²SCAN put the d states of Zn and Cd 1.6 to 3.2 eV too high.", "Energies are from the valence-band top, and states are counted down to −17 eV. A shell may have gaps between its marks, so its centre is a mean and needn't be a level. Weight in a distant band can pull a mark far out, and the centre too.", "The shares of the highest filled and the lowest empty state are means over any states that are degenerate with them. Those within 0.3 eV can differ, since a flatter band nearby can outweigh that state.", "The remaining notes are on the crystal's structure and ground state.", "The gap of a halide in r²SCAN is typically 25 to 35% too narrow, by our tests."], "caution": "Some of these results are doubtful; see the notes after them.", "values": {"filled_shells": {"Cd 4d": {"electrons_per_atom": 10.0, "centre_eV": -6.37, "lower_mark_eV": -6.6, "upper_mark_eV": -5.9}, "Cl 3p": {"electrons_per_atom": 5.7, "centre_eV": -1.13, "lower_mark_eV": -2.8, "upper_mark_eV": -0.2}}, "shares_within_0.3_eV_of_the_valence_band_top_percent": {"Cl 3p": 96, "Cd 4d": 4, "the rest": 1}, "shares_within_0.3_eV_of_the_conduction_band_bottom_percent": {"Cl 3p": 15, "the rest": 85}, "shares_of_the_highest_filled_state_percent": {"Cl 3p": 92, "Cd 4d": 7}, "shares_of_the_lowest_empty_state_percent": {"Cl 3p": 12, "the rest": 88}}, "structure": {"cell": {"a": 6.655, "c": 18.063}, "sites": [["Na", "3a", 0, 0, 0], ["Li", "3a", 0, 0, 0.494], ["Cd", "3a", 0, 0, 0.2983], ["Cd", "3a", 0, 0, 0.8027], ["Cl", "9b", 0.016, 0.3474, 0.5626], ["Cl", "9b", 0.0162, 0.7078, 0.3997]], "relaxed_in": "r²SCAN", "starting_structure": "a calculated one from the Alexandria database"}, "ground_state": {"method": "r²SCAN", "program": "our DFT code", "energy_above_hull_meV_per_atom": 22, "magnetic_order": "none"}, "notes_on_the_results": {"notes": ["The rest of the states lies in shells that aren't named, such as most elements' outer s, or in no orbital, as between the atoms. At the conduction-band bottom it is so large that the named shells are a poor description. Most metals' empty p shells aren't projected on, so their neighbours' counts and shares take in part of that weight."]}, "run_times": {"this_property": ["Our DFT code, r²SCAN single point with density of states (10 atoms, 5×5×5 k-mesh, 10×10×10 k-mesh for the density of states): 40 s on 16 vCPUs (Intel Xeon)."]}}